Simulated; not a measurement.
{"property": "formation energy and charge levels of a defect in a 2D semiconductor or insulator", "host": "monolayer WSe₂ (2H) under 2% biaxial tension", "formula": "WSe2", "defect": "an adatom of Cu", "symbol": "Cu_ad", "series": ["Adatoms on monolayer WSe₂ under 2% biaxial tension, with what is put in changing", "Cu_ad in monolayer WSe₂, with the biaxial strain changing"], "method": "Plane-wave PAW DFT in our DFT code, on a free-standing monolayer that repeats only in its plane, with no symmetry and no vibrations. r²SCAN+rVV10 made 84 rough relaxations in a cell of 48 sites at one k-point, from different sites, remade bonds, random moves and net spins, and from the lowest neutral shapes among 120 relaxations in a learned potential. The search had no starts from the learned potential PET-MAD. In 3,051 other cases its starts gave a neutral form over 0.1 eV (4% of a typical gap) below the other first starts' in 1.0%, and such a form of another defect in 2.4%. That test covered only neutral states. r²SCAN+rVV10 relaxed the lowest few at each charge in the main cell of 108 sites at Γ, and HSE06, which has no dispersion here, relaxed the lowest few of those, and each charge's shape at the next. r²SCAN+rVV10 also tried HSE06's lowest. rev-vdW-DF2 relaxed only r²SCAN+rVV10's lowest, or failing that HSE06's. Each of these three functionals has its own lattice, which is strained and held. Forces were brought under 0.025 eV/Å. The charges from −2 to +2 were tried. The screened hybrid is a single point on HSE06's structure. It is r²SCAN with a share of exact exchange that follows the sheet's calculated screening, from 6% at short range to 100% at long range. Spin–orbit coupling is only in the values that name it, which are single points with any moment along the normal. Each listed charge's lowest state in the main cell was tested by our DFT code's search for lower electronic states. A charged cell is corrected to a lone defect by our own form of the dielectric-slab correction (after Komsa and others, Phys. Rev. X 4, 031044), with r²SCAN+rVV10's static polarisabilities and the far atoms' potentials.", "lab_check_and_known_error": "This kind missed its lab check for levels, sites and ionisation energies, and passed it for the type of doping. The levels were measured by tunnelling in Mo and W dichalcogenides on substrates, while these sheets are free, and are themselves uncertain by 0.1 to 0.35 eV. With spin–orbit shifts added, HSE06's one-electron levels missed 21 measured depths by 0.30 eV on average (14% of the gap, against a mark of 10%), mostly by being shallower, and ordered 87% of clearly different pairs rightly. Its charge transition levels missed 12 by 0.29 eV (15%), the screened hybrid's by 0.27 (14%), and both ordered only 55% rightly. HSE06 had the measured type of doping in 24 of 26 cases, and the site, shape or spin in 10 of 14, some of them measured on thicker crystals, and two hosts' ionisation energies missed by 3% on average. Before doubtful measurements were set aside those were 25 of 29, 10 of 15 and, for three hosts, 6%. No formation energy was checked against a measurement. In r²SCAN+rVV10, and mostly in Mo and W dichalcogenides, a cell about twice as large moved formation energies and levels by 0.02 eV on average (under 1% of the mean energy or gap), though a shallow carrier's can move by 0.2. In that functional VASP repeated 49 formation energies to 0.02 eV on average (0.7% of their mean size), and 99 levels to under 0.01 eV (0.3% of the gap). In 59 cases from across this kind, a search with three times the starts found an HSE06 state that was over 0.1 eV lower (4% of a typical gap) at 10 of 195 charges, by up to 0.85 eV, though at none in a Mo or W dichalcogenide.", "definitions": "A defect counts as named while its guests stay near their sites and no other atom leaves its own by most of a bond. Other defects of the same atoms, such as swaps, weren't searched in full. Charge transition levels are thermodynamic, between the lowest shapes and spins found at each charge, and include the weakly screened energy of charging a sheet in vacuum. Of the band gaps, only the screened hybrid's and G₀W₀'s have that energy too, so a level just beyond another method's edge (a negative depth) can be inside a free sheet's gap. The screened hybrid's depths can be a few tenths of an eV too large, as its gap is mostly wider than G₀W₀'s and lacks spin–orbit coupling. A substrate or a dielectric would narrow the gap, and make donors and acceptors shallower. A carrier spreads over the cell if its mean weight on the outer half of the atoms is over 60% of that on all. A charge that is only such a carrier isn't counted, and a method that doesn't hold a charge has no value for its levels. A defect that is positive at mid-gap acts as a donor, and one that is negative as an acceptor, while a neutral one may still be a deep trap. There two charges are given where a level lies within 0.1 eV, and a neutral defect's spread carrier counts as given up. The screening length is 2π times the in-plane polarisability. One-electron levels are Kohn–Sham eigenvalues above that method's valence band, aligned by the far atoms with no charge correction. They're among the ten bands on either side of the last filled one, less those that spread over the cell. Without spin or spin–orbit coupling each holds two electrons. HSE06's solid reservoirs have r²SCAN+rVV10's cells, which are scaled to its own minimum unless they hold layers, chains or molecules. In a limit that is rich in one of the host's elements, the monolayer sets the other's, and no further compound is considered. A method in which the monolayer is unstable against its elements has no such limits. Heights count from the bent sheet, and nearest atoms are in Å from the defect's middle, with z along the normal. Moments are Hirshfeld's. A small v is a vacancy.", "notes": ["At the charge +2, r²SCAN+rVV10 didn't hold a further hole at the defect.", "In HSE06 the level to the charge -1 lies well inside the conduction band, and isn't listed.", "At the charge -2, r²SCAN+rVV10 didn't hold a further electron at the defect."], "host_values": {"lattice_constants_Å": {"HSE06": [3.353], "r²SCAN+rVV10": [3.365], "rev-vdW-DF2": [3.37]}, "bonds_in_HSE06_Å": {"W–Se": [2.54]}, "band_gap_eV": {"HSE06": 1.79, "screened hybrid": 2.29, "r²SCAN+rVV10": 1.46, "rev-vdW-DF2": 1.37, "r²SCAN+rVV10 with spin–orbit coupling": 1.17}, "valence_band_from_the_vacuum_eV": {"HSE06": -5.56, "screened hybrid": -5.84, "r²SCAN+rVV10": -5.44, "rev-vdW-DF2": -5.41, "r²SCAN+rVV10 with spin–orbit coupling": -5.17}, "static_screening_length_in_r²SCAN+rVV10_Å": 45.5, "formation_energy_eV_per_formula_unit": {"HSE06": -1.91, "r²SCAN+rVV10": -1.59, "rev-vdW-DF2": -1.45}}, "formation_energy_when_neutral_eV": {"from fcc Cu": {"HSE06": 2.45, "r²SCAN+rVV10": 2.74, "rev-vdW-DF2": 2.53}}, "energy_released_as_the_free_neutral_atom_joins_the_sheet_eV": {"HSE06": 0.63, "r²SCAN+rVV10": 1.4, "rev-vdW-DF2": 1.06}, "charge_with_the_Fermi_level_at_mid_gap": {"HSE06": "+1", "screened hybrid": "+1", "r²SCAN+rVV10": "+1", "rev-vdW-DF2": "+1"}, "charges_stable_within_the_gap": {"HSE06": [1, 0], "screened hybrid": [1, 0]}, "charge_transition_levels": [{"transition": "(+1/0)", "from_the_vacuum_eV": {"HSE06": -4.29, "screened hybrid": -4.38, "r²SCAN+rVV10": -4.43, "rev-vdW-DF2": -4.61, "r²SCAN+rVV10 with spin–orbit coupling": -4.44}, "above_the_valence_band_eV": {"HSE06": 1.27, "screened hybrid": 1.46, "r²SCAN+rVV10": 1.0, "rev-vdW-DF2": 0.8, "r²SCAN+rVV10 with spin–orbit coupling": 0.73}, "below_the_conduction_band_eV": {"HSE06": 0.52, "screened hybrid": 0.82, "r²SCAN+rVV10": 0.45, "rev-vdW-DF2": 0.57, "r²SCAN+rVV10 with spin–orbit coupling": 0.44}}], "agreement_of_the_methods": "HSE06, r²SCAN+rVV10 and rev-vdW-DF2 agree on the sign of the formation energy from the elements, and span 0.29 eV, or 11% of the largest. HSE06, screened hybrid, r²SCAN+rVV10 and rev-vdW-DF2 agree on its charge at mid-gap. From the vacuum, the 4 functionals' (+1/0) levels span 0.32 eV, or 18% of HSE06's gap.", "states": [{"charge": 1, "method": "HSE06", "net_spin_μB": 0, "structure": "One Cu lies 1.21 Å beyond the sheet's outer plane of atoms, in line with a site of W along the normal, with 3 Se at 2.37 Å and 1 W at 2.81 Å.", "Bader_charges_e": ["Cu +0.48"], "one_electron_levels_in_the_gap_eV": {"HSE06": [], "r²SCAN+rVV10 with spin–orbit coupling": ["1.08 (×2): empty"]}, "charge_correction_eV": 0.78, "nearest_atoms": ["Cu 0.00 0.00 2.89", "Se 0.00 2.04 1.69", "Se 1.77 -1.02 1.69", "Se -1.77 -1.02 1.69", "W 0.00 0.00 0.08"]}, {"charge": 0, "method": "HSE06", "net_spin_μB": 1, "structure": "One Cu lies 1.31 Å beyond the sheet's outer plane of atoms, in line with a site of W along the normal, with 3 Se at 2.39 Å and 1 W at 2.92 Å.", "largest_moments_μB": ["W 0.37", "Cu 0.22"], "Bader_charges_e": ["Cu +0.33"], "one_electron_levels_in_the_gap_eV": {"HSE06": ["1.47: up, filled, 56% on W, 23% on Se, 21% on Cu"], "r²SCAN+rVV10 with spin–orbit coupling": ["1.04: filled"]}, "nearest_atoms": ["Cu 0.00 0.00 2.98", "Se 1.74 -1.01 1.68", "Se 0.00 2.01 1.68", "Se -1.74 -1.01 1.68", "W 0.00 0.00 0.05"], "next_states_found": [{"higher_by_eV": {"HSE06": 0.08}, "net_spin_μB": 1, "structure": "One Cu lies 1.73 Å beyond the sheet's outer plane of atoms, in a hollow, with 3 Se at 2.58 Å."}]}], "lowest_neutral_shapes_of_the_search": [{"method": "r²SCAN+rVV10, roughly, in the small cell", "above_the_lowest_eV": 0.0, "net_spin_μB": 1, "structure": "One Cu lies 1.26 Å beyond the sheet's outer plane of atoms, in line with a site of W along the normal, with 3 Se at 2.36 Å and 1 W at 2.88 Å."}, {"method": "r²SCAN+rVV10, roughly, in the small cell", "above_the_lowest_eV": 0.17, "net_spin_μB": 1, "structure": "One Cu lies 1.51 Å beyond the sheet's outer plane of atoms, in a hollow, with 3 Se at 2.45 Å."}], "run_times": ["r²SCAN+rVV10 single point in our DFT code (48 atoms): 22 s on 4 vCPUs (AMD EPYC).", "r²SCAN+rVV10 rough relaxations of the search, up to eight in turn, in our DFT code, 15 runs (49 atoms): 228 to 9,089 s each on 4 vCPUs (AMD EPYC 9755).", "relaxations with a learned potential, and not DFT (49 atoms): 6 s on one shared H100.", "r²SCAN+rVV10 single point in our DFT code, 5 runs (108 to 109 atoms): 34 to 252 s each on 16 vCPUs (AMD EPYC, AMD EPYC 9755).", "r²SCAN+rVV10 relaxation in our DFT code, 9 runs (109 atoms): 125 to 419 s each on 16 vCPUs (AMD EPYC 9755).", "HSE06 single point in our DFT code (108 atoms): 14 s on one H200.", "HSE06 relaxation in our DFT code, 7 runs (109 atoms): 15 to 22 s each on one H100.", "HSE06 search for a lower electronic state in our DFT code, 4 runs (109 atoms): 53 to 77 s each on one H100.", "r²SCAN+rVV10 search for a lower electronic state in our DFT code, 3 runs (109 atoms): 569 to 5,843 s each on 16 vCPUs (AMD EPYC 9755).", "screened hybrid single point in our DFT code (108 atoms): 32 s on one H200.", "screened hybrid single point with a search for a lower electronic state in our DFT code, 3 runs (109 atoms): 43 to 131 s each on one H100.", "rev-vdW-DF2 single point in our DFT code (108 atoms): 33 s on 16 vCPUs (AMD EPYC).", "rev-vdW-DF2 relaxation with a search for a lower electronic state in our DFT code, 3 runs (109 atoms): 150 to 397 s each on 16 vCPUs (AMD EPYC 9755).", "r²SCAN+rVV10 spin–orbit single point in our DFT code (108 atoms): 16 s on one H200.", "r²SCAN+rVV10 spin–orbit single point with a search for a lower electronic state in our DFT code, 3 runs (109 atoms): 23 to 53 s each on one H100."]}